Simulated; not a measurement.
{"formula": "OsBr2Cl6", "space_group": "P2_1/c", "property": "magnetic ground state among collinear orders", "method": {"name": "r²SCAN+rVV10", "program": "dft", "known_error": "On insulators without a U in our tests, it told rightly whether a magnet has a net moment or is an antiferromagnet in 124 of 135, missed measured ordered moments by 0.4 μB on average, and gave an order to 9 of 22 that really have none. Its competing phases and elements may have used any of our builds. Put on one zero, their energies agreed within 0.13 meV per atom in nine of ten, but about one magnetic run in fifty ended in another state."}, "notes": ["The moments are spins alone, and a site's is that within a sphere whose radius is about 0.4 of its atom's shortest bond. That holds only a third to three quarters of a 4d or 5d ion's spin.", "A label such as Cl3 counts that element's sites, in the structure's order.", "The values with spin–orbit coupling rest on a further run, with no atom moved and the spins started along c. All the others leave it out.", "Without a U, the gap in r²SCAN+rVV10 of a compound with moments on an open d shell can be several times too narrow.", "With spin–orbit coupling a gap in r²SCAN+rVV10 is usually too narrow, so it needn't be nearer the real one than the gap without.", "The magnetic orders were compared without spin–orbit coupling, which is strong on Os, and can change which is lowest."], "caution": "Some of these results are doubtful; see the notes after them.", "values": {"magnetic_order": "antiferromagnetic", "kind_of_order_is_decided_in_this_method": true, "net_moment_μB_per_formula_unit": 0.0, "site_moments_μB": {"Os": [1.07, -1.07], "Cl3": [0.16, -0.16]}, "with_spin_orbit": {"sizes_of_spin_moments_μB": {"Os": 1.02, "Cl": {"from": 0.02, "to": 0.16}}}, "without_it_on_the_same_k_points": {"sizes_of_spin_moments_μB": {"Os": 1.07, "Cl": {"from": 0.02, "to": 0.16}}}, "list_of_orders": [{"order": "the ground state's order (spins opposed in none of the Os–Os pairs at 6.59 Å, all at 7.22 Å and all at 7.41 Å)", "energy_meV_per_magnetic_atom": -1.2}, {"order": "spins opposed in half of the Os–Os pairs at 6.59 Å, half at 7.22 Å and all at 7.41 Å", "energy_meV_per_magnetic_atom": -0.3}, {"order": "parallel spins", "energy_meV_per_magnetic_atom": 0}, {"order": "spins opposed in all of the Os–Os pairs at 6.59 Å, none at 7.22 Å and all at 7.41 Å", "energy_meV_per_magnetic_atom": 0.5}]}, "structure": {"cell": {"a": 8.017, "b": 8.474, "c": 10.085, "beta": 133.41}, "sites": [["Os", "2a", 0, 0, 0], ["Br", "4e", 0.187, 0.0807, 0.4652], ["Cl", "4e", 0.2037, 0.6073, 0.7904], ["Cl", "4e", 0.166, 0.2444, 0.142], ["Cl", "4e", 0.3019, 0.5513, 0.5284]], "relaxed_in": "r²SCAN+rVV10", "starting_structure": "a calculated one from the Alexandria database"}, "ground_state": {"method": "r²SCAN+rVV10", "program": "dft", "energy_above_hull_meV_per_atom": 52}, "notes_on_the_results": {"notes": ["By their coarse meshes of k-points, the list's energies can be several meV off.", "The crystal's relaxation moved far from the starting structure.", "Started from a learned potential's guess instead, DFT relaxes the crystal into another form, with space group P2_1/c and 26.76 Å³ per atom, which is 11 meV per atom lower, and which the energy above the hull doesn't count. That form is antiferromagnetic, with moments of up to 1.06 μB within atomic spheres.", "Spins are parallel out to 6.59 Å, and opposed in all of the Os–Os pairs at 7.22 Å and in all at 7.41 Å. The spins form alternating (100) layers, 5.8 Å apart. With its spins parallel, the net moment is 2.00 μB per formula unit, which counts the spin outside the spheres too.", "This is the lowest state found from 12 collinear starts. The list's distances and energies, per Os, are from rougher runs with fewer k-points, on the structure relaxed from parallel spins. With the full k-points, and relaxed only where that promised a gain, this state lies 1.2 meV per Os below parallel spins. Relaxing this order promised next to no gain, so its structure is the one to which the parallel start relaxed. The list leaves out further states, from +0.8 up.", "The ground state's band edges weren't searched for again with spin–orbit coupling, so its gap with that may be too wide."]}}